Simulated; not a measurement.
{"formula": "Ba2ZnNpS5", "space_group": "Cmc2_1", "property": "magnetic ground state among collinear orders", "method": {"name": "r²SCAN+rVV10", "program": "dft", "known_error": "On compounds of Ce, Yb and the actinides in our tests, it told rightly whether a magnet has a net moment or is an antiferromagnet in 29 of 41, and gave moments to 30 of 43 that have no magnetic order."}, "notes": ["The moments are spins alone, and a site's is that within a sphere whose radius is about 0.4 of its atom's shortest bond.", "A label such as S1 counts that element's sites, in the structure's order.", "The values with spin–orbit coupling rest on a further run, with no atom moved and the spins started along c. All the others leave it out. A small change in an actinide's spin doesn't show that the coupling matters little.", "A partly filled 5f shell has several states in r²SCAN, and a calculation can end in one that is up to 0.1 eV per atom above the lowest, with another gap and another ranking of the magnetic orders.", "The moments on neptunium are the spins alone, without the orbital moment, which opposes the spin and is usually as large or larger. The real moments on neptunium, and their order, may be quite different, or they may vanish.", "r²SCAN puts the filled 5f levels of neptunium too high and the empty ones too low, so the real gap may be much wider than r²SCAN's.", "With spin–orbit coupling a gap in r²SCAN+rVV10 is usually too narrow, so it needn't be nearer the real one than the gap without."], "caution": "Some of these results are doubtful; see the notes after them.", "structure": {"cell": {"a": 4.111, "b": 17.76, "c": 12.772}, "sites": [["Ba", "4a", 0, 0.112, 0], ["Ba", "4a", 0, 0.1248, 0.365], ["Zn", "4a", 0, 0.446, 0.2547], ["Np", "4a", 0, 0.2004, 0.6689], ["S", "4a", 0, 0.0482, 0.659], ["S", "4a", 0, 0.294, 0.0295], ["S", "4a", 0, 0.3111, 0.312], ["S", "4a", 0, 0.3473, 0.6799], ["S", "4a", 0, 0.5021, 0.4128]], "relaxed_in": "r²SCAN+rVV10", "starting_structure": "a calculated one from the Alexandria database"}, "values": {"magnetic_order": "antiferromagnetic", "kind_of_order_is_decided_in_this_method": false, "net_moment_μB_per_formula_unit": 0.0, "site_moments_μB": {"Np": [2.91, -2.91], "S1": [0.04, -0.04], "S2": [0.04, -0.04], "S3": [0.04, -0.04], "S4": [0.05, -0.05]}, "with_spin_orbit": {"sizes_of_spin_moments_μB": {"Np": 2.75}}, "without_it_on_the_same_k_points": {"sizes_of_spin_moments_μB": {"Np": 2.91}}, "list_of_orders": [{"order": "the ground state's order (spins opposed in none of the Np–Np pairs at 4.11 Å, all at 6.94 Å and all at 9.11 Å)", "energy_meV_per_magnetic_atom": -0.5}, {"order": "spins opposed in none of the Np–Np pairs at 4.11 Å, none at 6.94 Å and all at 9.11 Å", "energy_meV_per_magnetic_atom": -0.4}, {"order": "spins opposed in none of the Np–Np pairs at 4.11 Å, half at 6.94 Å and all at 9.11 Å", "energy_meV_per_magnetic_atom": -0.4}, {"order": "spins opposed in none of the Np–Np pairs at 4.11 Å, all at 6.94 Å and none at 9.11 Å", "energy_meV_per_magnetic_atom": -0.1}, {"order": "parallel spins", "energy_meV_per_magnetic_atom": 0}, {"order": "spins opposed in all of the Np–Np pairs at 4.11 Å, half at 6.94 Å and half at 9.11 Å", "energy_meV_per_magnetic_atom": 5.5}]}, "ground_state": {"method": "r²SCAN+rVV10", "program": "dft", "energy_above_hull_meV_per_atom": 3}, "notes_on_the_results": {"notes": ["By their coarse meshes of k-points, the list's energies can be several meV off.", "The magnetic order is undecided, since the lowest states are too close to rank with confidence. One of them has a net moment of 3.0 μB per formula unit, and the values are for another. Spins are parallel out to 4.11 Å, and opposed in all of the Np–Np pairs at 6.94 Å and in none at 8.22 Å. The spins form (010) layers 1.8 to 7.1 Å apart, two up and two down.", "This is the lowest state found from nine collinear starts. The list's distances and energies, per Np, are from rougher runs with fewer k-points, on the structure relaxed from parallel spins. With the full k-points, and relaxed only where that promised a gain, this state lies 0.3 meV per Np below parallel spins. Relaxing this order promised next to no gain, so its structure is the one to which the parallel start relaxed. In the rougher runs, an opposed order at +2.4 meV per Np has a gap in r²SCAN+rVV10 that is 0.19 eV wider than parallel spins'. The list leaves out further states, from 0.0 up.", "The ground state's band edges weren't searched for again with spin–orbit coupling, so its gap with that may be too wide."]}}